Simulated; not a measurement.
{"formula": "C16H20CoO10", "space_group": "P-1", "property": "Bader charges", "method": {"name": "r²SCAN+rVV10, with Bader's analysis of the density", "program": "our DFT code", "known_error": "In our tests on over 100 crystals, our DFT code's and VASP's mean charges of an element differed by 0.01 e in the median, and by about 0.3 e at most, in perchlorates, where our DFT code's match a calculation with all the electrons."}, "notes": ["Sites are numbered by element in the order of the structure's list, and are given only where an element's atoms differ by 0.05 e or more.", "A Bader charge is not an oxidation state: in a salt it's usually smaller, and in an alloy it also counts how the atoms share the space.", "Our own script averages the atoms' charges, and gives any maximum of the density on a bond between two like atoms of a non-metal or metalloid to those atoms.", "The remaining notes are on the crystal's structure and ground state.", "Without a U, the gap in r²SCAN+rVV10 of a compound with moments on an open d shell can be several times too narrow.", "r²SCAN+rVV10 can choose the wrong magnetic order, or give one to a crystal that really has none."], "caution": "The crystal's structure or ground state is in some doubt; see the notes after the results.", "values": {"mean_charges_e": {"Co": 1.44, "H": 0.29, "C": 0.33, "O": -1.24}, "charges_of_unlike_sites_e": {"H1": 0.03, "H2": 0.07, "H3": 0.64, "H4": 0.07, "H5": 0.64, "H6": 0.04, "H7": 0.07, "H8": 0.63, "H9": 0.65, "H10": 0.04, "C1": -0.03, "C2": 0.0, "C3": 1.76, "C4": -0.02, "C5": 0.46, "C6": -0.03, "C7": 0.51, "C8": -0.02, "O1": -1.28, "O2": -1.27, "O3": -1.24, "O4": -1.25, "O5": -1.17}, "mean_basin_volumes_Å3": {"Co": 9.2, "H": 4.4, "C": 9.1, "O": 15.1}}, "structure": {"cell": {"a": 4.84, "b": 5.475, "c": 15.139, "alpha": 86.7, "beta": 82.87, "gamma": 85.51}, "sites": [["Co", "1a", 0, 0, 0], ["H", "2i", 0.0603, 0.6721, 0.4033], ["H", "2i", 0.0851, 0.3072, 0.3026], ["H", "2i", 0.2561, 0.6297, 0.9418], ["H", "2i", 0.2272, 0.2783, 0.7182], ["H", "2i", 0.2418, 0.292, 0.8742], ["H", "2i", 0.2833, 0.6296, 0.5026], ["H", "2i", 0.3471, 0.4584, 0.2311], ["H", "2i", 0.442, 0.7095, 1.0144], ["H", "2i", 0.4682, 0.064, 0.8813], ["H", "2i", 0.4342, 0.4199, 0.3764], ["C", "2i", 0.0766, 0.1626, 0.6009], ["C", "2i", 0.0858, 0.9844, 0.5373], ["C", "2i", 0.0789, 0.2635, 0.1636], ["C", "2i", 0.2395, 0.1369, 0.6702], ["C", "2i", 0.2356, 0.29, 0.2428], ["C", "2i", 0.2672, 0.7761, 0.5484], ["C", "2i", 0.4208, 0.9282, 0.6788], ["C", "2i", 0.4322, 0.7465, 0.6176], ["O", "2i", 0.1375, 0.5972, 0.8412], ["O", "2i", 0.1791, 0.1054, 0.1084], ["O", "2i", 0.2536, 0.6776, 0.0039], ["O", "2i", 0.316, 0.1632, 0.9141], ["O", "2i", 0.4258, 0.0822, 0.2517]], "relaxed_in": "r²SCAN+rVV10", "starting_structure": "a measured one from the Crystallography Open Database"}, "ground_state": {"method": "r²SCAN+rVV10", "program": "our DFT code", "energy_above_hull_meV_per_atom": 157, "magnetic_order": "ferromagnetic", "kind_of_order_is_decided_in_this_method": false}, "notes_on_the_results": {"notes": ["The remaining notes are on the crystal's structure and ground state.", "Its volume ends 6% smaller than in the measured structure from which it began. The calculation leaves out thermal and zero-point expansion.", "The magnetic order is undecided, since the lowest states are too close to rank with confidence.", "The gap depends on the order: in r²SCAN+rVV10 and on the same k-points, another state, with opposed spins and no net moment, has a gap that is 0.06 eV wider."]}, "run_times": {"this_property": ["Our DFT code, r²SCAN+rVV10 single point with Bader charges (47 atoms, 120 k-points, spin-polarised): 2.8 min on 16 vCPUs (AMD EPYC)."]}}